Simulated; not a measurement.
{"formula": "SrIr2Ge2", "space_group": "I4/mmm", "property": "relaxed structure and formation energy", "method": {"name": "r²SCAN", "program": "our DFT code", "known_error": "On alloys and other crystals with few anions or none in our tests, it missed measured formation enthalpies by 0.05 eV per atom and volumes by 1.5% on average."}, "notes": ["A learned potential took the relaxation's first steps, and DFT finished it. No distortion of lower symmetry was looked for, except any that an order of spins or orbitals brings, so the crystal may be unstable against one.", "The values with spin–orbit coupling rest on a further run, with no atom moved. All the others leave it out. In our tests on six compounds, our DFT code and VASP differed by 0.01 eV per atom on average in the coupling's effect on the formation energy.", "The hull is built from a list of measured and predicted phases of these elements, in the same method. Most of those were relaxed by a learned potential and then loosely by DFT, which in a few left the potential's cell as it was.", "In our tests the cohesive energies of 22 transition metals missed by 0.4 eV per atom on average, and a compound carries its elements' errors in proportion.", "The states at the Fermi level are averaged over about 0.1 eV.", "The formation energy is relative to fcc Sr (ferromagnetic in r²SCAN, unlike the real metal; the moments lower it by about 8 meV per atom), fcc Ir and diamond Ge.", "Our list of phases has no other structure of this formula, so none was compared."], "structure": {"cell": {"a": 4.199, "c": 10.795}, "sites": [["Sr", "2a", 0, 0, 0], ["Ir", "4d", 0, 0.5, 0.25], ["Ge", "4e", 0, 0, 0.3687]], "relaxed_in": "r²SCAN", "before_relaxation": {"source": "a calculated one from the Materials Project", "space_group": "I4/mmm", "cell": {"a": 4.204, "c": 10.802}, "sites": [["Sr", "2a", 0, 0, 0], ["Ir", "4d", 0, 0.5, 0.25], ["Ge", "4e", 0, 0, 0.3687]]}}, "values": {"formation_energy_eV_per_atom": -0.721, "energy_above_hull_meV_per_atom": 0, "cohesive_energy_eV_per_atom": 5.48, "band_gap_eV": 0.0, "states_at_fermi_level_per_eV_per_atom": 0.23, "unenhanced_sommerfeld_coefficient_mJ_per_K2_per_mol_of_atoms": 0.55, "density_g_per_cm3": 10.77, "volume_Å3_per_atom": 19.04, "magnetic_order": "none", "formation_energy_with_spin_orbit_eV_per_atom": -0.7, "band_gap_with_spin_orbit_eV": 0.0, "states_at_fermi_level_with_spin_orbit_per_eV_per_atom": 0.24, "dimensions_of_bonding": 3, "is_polar": false, "nearest_neighbours_Å": {"Ir–Ge": 2.46, "Sr–Ge": 3.29}, "neighbours": {"Sr": "8 Ge at 3.29 Å and 8 Ir at 3.42 Å", "Ir": "4 Ge at 2.46 Å, 4 Ir at 2.97 Å and 4 Sr at 3.42 Å", "Ge": "4 Ir at 2.46 Å, 1 Ge at 2.83 Å and 4 Sr at 3.29 Å"}, "lowest_mixture_of_other_formulas": [{"formula": "Sr2Ir4Ge5", "space_group": "Cmcm", "share_of_atoms": 0.489, "formation_energy_eV_per_atom": -0.623, "structure_is_by_analogy": true}, {"formula": "SrIr3Ge2", "space_group": "P6/mmm", "share_of_atoms": 0.267, "formation_energy_eV_per_atom": -0.556, "structure_is_from": "Alexandria"}, {"formula": "Sr3Ir4Ge4", "space_group": "I-43m", "share_of_atoms": 0.244, "formation_energy_eV_per_atom": -0.707, "structure_is_by_analogy": true}], "energy_above_that_mixture_meV_per_atom": -96}, "notes_on_the_results": {"notes": ["The relaxed crystal is itself among the listed phases, one from the Materials Project, and the Materials Project or the COD lists a sample in its space group.", "No lower state came from starting with parallel spins."]}, "run_times": {"relaxation_and_ground_state": ["Our DFT code, r²SCAN single point, 5 runs (5 atoms): from 7 s (400 k-points, light settings) to 24 s (400 k-points, spin-polarised, light settings) on 4 vCPUs, summing to 83 s.", "Our DFT code, r²SCAN relaxation (5 atoms, 400 k-points, 5 steps): 36 s on 4 vCPUs (AMD EPYC).", "Our DFT code, r²SCAN single point with band energies (5 atoms, 512 k-points, bands at 187 k-points): 17 s on 4 vCPUs (Intel Xeon).", "Our DFT code, r²SCAN single point with density of states (5 atoms, 243 k-points, 1,944-point k-mesh for the density of states): 29 s on 4 vCPUs (Intel Xeon).", "Our DFT code, r²SCAN+SOC single point with density of states (5 atoms, 243 k-points, 1,944-point k-mesh for the density of states): 17 s on 16 vCPUs (AMD EPYC).", "Together these used 16 vCPU-minutes."]}}